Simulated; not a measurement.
{"formula": "SrNi4O8", "space_group": "R-3m", "property": "magnetic ordering temperature, exchange couplings and magnons", "method": {"name": "r²SCAN+U (U = 2.4 eV on Ni) fit to collinear orders' energies, with a classical Monte Carlo", "program": "The DFT code and UppASD 6.0.2", "known_error": "On oxides and fluorides with a U it was mostly too low, and came within a quarter of the measured ordering temperature for 7 of 9 in our first test but only 1 of 11 in a second, where it gave 0.1 to 2 times the measured one, and it was far too high for a ferromagnetic iodide."}, "notes": ["The couplings are from the energies of collinear orders, with the relaxed crystal held. 6 runs were made, in cells of up to 26 atoms. The k-meshes have 50 to 64 points.", "They are fitted to E = −Σ J e·e over pairs of unit vectors, so a positive J favours parallel spins. There are 3 couplings, out to 8.9 Å, which take in those of longer bonds. They have as many terms as there are energies, so nothing tests the fit.", "The Curie–Weiss temperature is much rougher than an ordering temperature, and can have the wrong sign where couplings compete.", "A coupling's neighbours are the number of such pairs that an atom of its first site has, on average.", "With the same couplings, quantum spins S would have mean-field and Curie–Weiss temperatures (S + 1)/S times as large as these classical ones.", "With a U the couplings and magnons may still be too strong. Classical spins order too low, which can hide that in the temperature.", "An element's sites are numbered as they come in the structure.", "The remaining notes are on the crystal's structure and ground state.", "In our tests on oxides of divalent Mn or Ni, the gap in r²SCAN with a U was mostly too narrow, by up to 1.8 eV.", "r²SCAN+U can choose the wrong magnetic order, or give one to a crystal that really has none."], "caution": "Some of these results are doubtful; see the notes after them.", "structure": {"cell": {"a": 5.667, "c": 17.921}, "sites": [["Sr", "3a", 0, 0, 0], ["Ni", "3b", 0, 0, 0.5], ["Ni", "9d", 0.5, 0, 0.5], ["O", "6c", 0, 0, 0.2199], ["O", "18h", 0.1562, 0.8438, 0.1114]], "relaxed_in": "r²SCAN+U (U = 2.4 eV on Ni)", "starting_structure": "a calculated one from the Materials Project"}, "values": {"neel_temperature_K": 3.6, "mean_field_temperature_K": 6.5, "curie_weiss_temperature_K": -13, "model_keeps_the_order": true, "magnon_bandwidth_meV": 2.5, "mean_spins_with_what_they_induce_μB": {"Ni1": 2.0}, "chief_couplings": [{"pair": "Ni1–Ni1", "distance_Å": 5.67, "neighbours": 6, "spins": "67% opposed", "J_meV": -0.42}, {"pair": "Ni1–Ni1", "distance_Å": 6.81, "neighbours": 6, "spins": "33% opposed", "J_meV": 0.0}, {"pair": "Ni1–Ni1", "distance_Å": 8.86, "neighbours": 6, "spins": "opposed", "J_meV": -0.14}]}, "ground_state": {"method": "r²SCAN+U", "program": "dft", "energy_above_hull_meV_per_atom": 37, "magnetic_order": "antiferromagnetic"}, "notes_on_the_results": {"notes": ["All of one atom's couplings add up to: Ni1 +1.69 meV. In such a sum each counts as positive where it favours this order. In the model, parallel spins lie 2.5 meV per spin above this order, with the structure held.", "In the model this order is stable against every small turn, so no spiral, canting or other order lies lower.", "The order's stiffness depends on distant couplings, which stand in for all longer ones, so the Monte Carlo's figure is rough. Couplings that oppose this order cancel 33% of those that favour it. The Monte Carlo's figure is sensitive to errors in that share.", "The magnons are from linear spin-wave theory without anisotropy, and long waves travel at 1.9 km/s in the fastest direction and 0.55 in the slowest. But the long waves depend too much on distant couplings for that to be given as a value.", "The remaining notes are on the crystal's structure and ground state.", "Learned potentials relaxed some other structures of this formula and put them higher, and DFT didn't calculate them, so one may still be lower."]}, "run_times": {"this_property": ["r²SCAN+U single point, 4 runs (26 atoms, spin-polarised): from 20 s (60 k-points) to 31 s (64 k-points) on 16 vCPUs (AMD EPYC), summing to 1.7 min.", "r²SCAN+U single point, 2 runs (26 atoms, 50 k-points, spin-polarised): 42 to 47 s each on 4 vCPUs (AMD EPYC).", "UppASD, classical Heisenberg Monte Carlo temperature scan with the model's ground state and spin waves (2 spins and 18 couplings per cell, supercells of some thousands of spins): 29 s on 16 vCPUs (Intel Xeon).", "Together these used 40 vCPU-minutes."]}}